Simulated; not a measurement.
{"formula": "BaYAuSe3", "space_group": "Pnma", "property": "Mössbauer parameters", "of": {"nucleus": "197Au"}, "method": {"name": "r²SCAN+rVV10", "program": "dft", "known_error": "Those of linear gold(I) were 11 to 38% too small, and those of square-planar gold(III) up to 1.9 mm/s off, most of all where the measured one is near zero."}, "notes": ["Spin–orbit coupling is left out, which can move the gradients at and beside Au. In our tests it moved some heavy elements' by next to nothing, and Bi's in Bi₂Se₃ by over half.", "The line was fitted to shifts from −1.47 to +2.45 mm/s, so one outside that range may be further off."], "caution": "The crystal's structure or ground state is in some doubt; see the notes after the results.", "structure": {"cell": {"a": 14.2, "b": 4.202, "c": 10.855}, "sites": [["Ba", "4c", 0.2281, 0.25, 0.0449], ["Y", "4c", 0.0161, 0.25, 0.3307], ["Au", "4c", 0.4952, 0.25, 0.5948], ["Se", "4c", 0.1001, 0.25, 0.5685], ["Se", "4c", 0.3557, 0.25, 0.7554], ["Se", "4c", 0.3876, 0.25, 0.3688]], "relaxed_in": "r²SCAN+rVV10", "starting_structure": "a calculated one from the Open Quantum Materials Database"}, "values": {"sites": {"Au": {"isomer_shift_mm_per_s": null, "quadrupole_splitting_mm_per_s": 0.78, "Vzz_1e21_V_per_m2": 7.32, "asymmetry": 0.18, "Vzz_axis": "towards a neighbouring Se"}}}, "ground_state": {"method": "r²SCAN+rVV10", "program": "dft", "energy_above_hull_meV_per_atom": 30, "magnetic_order": "none"}, "notes_on_the_results": {"notes": ["The parameters are for atoms at rest. Velocities are for the γ ray of 77.3 keV. The splitting has the sign of eQVzz, for the ground level's tabulated quadrupole moment Q of +547 mb (Stone, IAEA, INDC(NDS)-0833, 2021).", "At Au the isomer shift comes out as −1.69 mm/s.", "By Löwdin's projections in the DFT code, Au's d orbitals hold 9.75 electrons, and dxy + dx²−y² − (dxz + dyz)/2 − dz² is −0.01, with z along the axis of Vzz. These counts move charge from anions to cations, so they compare only between sites with like neighbours, and to about 0.03 electron. A positive imbalance makes Vzz more positive, but uneven p orbitals, which aren't counted, often outweigh it.", "The isomer shift is against a source in Pt, from the density at the nucleus by a straight line that is fitted to the measured shifts of 12 sites. It misses those by nearly a fifth of their range, so the shift isn't given as a value.", "The remaining notes are on the crystal's structure and ground state.", "Another structure of this formula, one built by analogy with a form of BaGdAuSe₃, in space group Cmcm, lies 14 meV per atom below the crystal.", "At its size, the gap in r²SCAN+rVV10 is typically 20 to 40% too narrow, by our tests, and can be under half the real one."]}, "run_times": {"this_property": ["r²SCAN+rVV10 single point with electric field gradients (24 atoms, 72 k-points): 72 s on 4 vCPUs (Intel Xeon).", "r²SCAN+rVV10 single point (24 atoms, 72 k-points): 17 s on 16 vCPUs (AMD EPYC).", "Together these used 9.3 vCPU-minutes."]}}